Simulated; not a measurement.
{"formula": "DyOsB4", "space_group": "Pbam", "property": "electric field gradients and quadrupole couplings", "method": {"name": "r²SCAN", "program": "our DFT code", "known_error": "These runs use's own PAW data, which differ from the ground state's."}, "notes": ["The gradients are for atoms at rest. Vzz is the tensor's principal value of largest size. A coupling is the size of eQVzz/h, for the isotope's tabulated quadrupole moment Q (Stone, IAEA, INDC(NDS)-0833, 2021). A site's number counts its element's sites in the structure's order.", "Spin–orbit coupling is left out, which can move the gradients at and beside Os. In our tests it moved some heavy elements' by next to nothing, and Bi's in Bi₂Se₃ by over half.", "We haven't compared a gradient at Os with measurement, so the known error doesn't cover it.", "In our tests on five metals of lanthanides with 4f in the core, each relaxed in both codes, our DFT code's and VASP's gradients at atoms other than the lanthanide and Pt differed by up to a quarter, and small ones and their asymmetries by more.", "Any hyperfine field from the 4f moments of Dy is left out.", "The remaining notes are on the crystal's structure and ground state.", "Dy is calculated as trivalent, with its 4f electrons held in the core, so their moment and levels are left out. Its PAW file is pslibrary's, regenerated with an added f projector that was set by agreement with VASP.", "The ground state's values with spin–orbit coupling are our DFT code's without it, plus the changes that VASP finds in r²SCAN, since our DFT code can't add it with our PAW files that hold 4f electrons in the core."], "caution": "Some of these results are doubtful; see the notes after them.", "values": {"sites": {"Dy": {"Vzz_1e21_V_per_m2": null}, "Os": {"Vzz_1e21_V_per_m2": 6.95, "asymmetry": 0.5, "Vzz_axis": "along c", "isotope": "189Os", "quadrupole_coupling_size_MHz": 145, "highest_NQR_line_MHz": 75.3}, "B1": {"Vzz_1e21_V_per_m2": -0.76, "asymmetry": 0.23, "isotope": "11B", "quadrupole_coupling_size_MHz": 0.743, "highest_NQR_line_MHz": 0.375}, "B2": {"Vzz_1e21_V_per_m2": 1.03, "asymmetry": 0.37, "isotope": "11B", "quadrupole_coupling_size_MHz": 1.01, "highest_NQR_line_MHz": 0.515}, "B3": {"Vzz_1e21_V_per_m2": -0.8, "asymmetry": 0.44, "isotope": "11B", "quadrupole_coupling_size_MHz": 0.787, "highest_NQR_line_MHz": 0.406}, "B4": {"Vzz_1e21_V_per_m2": -0.63, "asymmetry": 0.92, "isotope": "11B", "quadrupole_coupling_size_MHz": 0.614, "highest_NQR_line_MHz": 0.347}}}, "structure": {"cell": {"a": 5.951, "b": 11.514, "c": 3.563}, "sites": [["Dy", "4g", 0.128, 0.1501, 0], ["Os", "4g", 0.1408, 0.4066, 0], ["B", "4h", 0.0251, 0.6911, 0.5], ["B", "4h", 0.1123, 0.5466, 0.5], ["B", "4h", 0.1368, 0.97, 0.5], ["B", "4h", 0.2114, 0.8144, 0.5]], "relaxed_in": "r²SCAN", "starting_structure": "a calculated one from the Materials Project"}, "ground_state": {"method": "r²SCAN", "program": "our DFT code", "energy_above_hull_meV_per_atom": 0, "magnetic_order_without_4f_moments": "none"}, "notes_on_the_results": {"notes": ["In 10²¹ V/m², Vzz comes out as +7.6 (asymmetry 0.33) at Dy. That isn't given as a value, since the 4f electrons are frozen as a round shell, which leaves out their own gradient.", "By Löwdin's projections in our DFT code, Os's d orbitals hold 6.78 electrons, and dxy + dx²−y² − (dxz + dyz)/2 − dz² is +0.26, with z along the axis of Vzz. These counts move charge from anions to cations, so they compare only between sites with like neighbours, and to about 0.03 electron. A positive imbalance makes Vzz more positive, but uneven p orbitals, which aren't counted, often outweigh it.", "At B1, B2, B3 and B4, a coarser mesh of k-points may change the gradient by up to a quarter, or by 0.04 × 10²¹ V/m² where it is small.", "Where the asymmetry is near 1, Vzz's sign and axis say little."]}, "run_times": {"this_property": ["Our DFT code, r²SCAN single point with electric field gradients (24 atoms, 728 k-points): 1.9 min on 4 vCPUs (Intel Xeon).", "Our DFT code, r²SCAN single point with electric field gradients on a coarser k-mesh as a check (24 atoms, 360 k-points): 58 s on 4 vCPUs (Intel Xeon).", "Our DFT code, r²SCAN single point (24 atoms, 360 k-points): 17 s on 16 vCPUs (AMD EPYC).", "Together these used 16 vCPU-minutes."]}}